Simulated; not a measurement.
{"formula": "La2Ir3PtGe4", "space_group": "P-4m2", "property": "relaxed structure and formation energy", "method": {"name": "r²SCAN", "program": "our DFT code", "known_error": "On alloys and other crystals with few anions or none in our tests, it missed measured formation enthalpies by 0.05 eV per atom and volumes by 1.5% on average. Its competing phases and elements may have used any of our builds. Put on one zero, their energies agreed within 0.13 meV per atom in nine of ten, but about one magnetic run in fifty ended in another state."}, "notes": ["A learned potential took the relaxation's first steps, and DFT finished it. No distortion of lower symmetry was looked for, except any that an order of spins or orbitals brings, so the crystal may be unstable against one.", "The values with spin–orbit coupling rest on a further run, with no atom moved. All the others leave it out. In our tests on six compounds, our DFT code and VASP differed by 0.01 eV per atom on average in the coupling's effect on the formation energy.", "The hull is built from a list of measured and predicted phases of these elements, in the same method. Most of those were relaxed by a learned potential and then loosely by DFT, which in a few left the potential's cell as it was.", "In our tests the cohesive energies of 22 transition metals missed by 0.4 eV per atom on average, and a compound carries its elements' errors in proportion.", "The states at the Fermi level are averaged over about 0.1 eV.", "A label such as Ir1 counts that element's sites, in the structure's order.", "The formation energy is relative to double hcp La, fcc Ir, fcc Pt and diamond Ge.", "Our list of phases has no other structure of this formula, so none was compared."], "values": {"formation_energy_eV_per_atom": -0.883, "energy_above_hull_meV_per_atom": 42, "cohesive_energy_eV_per_atom": 5.93, "band_gap_eV": 0.0, "states_at_fermi_level_per_eV_per_atom": 0.48, "unenhanced_sommerfeld_coefficient_mJ_per_K2_per_mol_of_atoms": 1.12, "density_g_per_cm3": 11.8, "volume_Å3_per_atom": 18.86, "magnetic_order": "none", "formation_energy_with_spin_orbit_eV_per_atom": -0.871, "band_gap_with_spin_orbit_eV": 0.0, "states_at_fermi_level_with_spin_orbit_per_eV_per_atom": 0.49, "dimensions_of_bonding": 3, "is_polar": false, "nearest_neighbours_Å": {"Ir–Ge": 2.45, "Pt–Ge": 2.55, "La–Ir": 3.25}, "neighbours": {"La": "6 Ir (4 at 3.25 and 2 at 3.42 Å), 8 Ge (4 at 3.27 and 4 at 3.29 Å) and 2 Pt at 3.42 Å", "Ir1": "4 Ge at 2.55 Å, 4 Pt at 3.03 Å and 4 La at 3.42 Å", "Ir2": "5 Ge (1 at 2.45 and 4 at 2.50 Å) and 4 La at 3.25 Å", "Pt": "4 Ge at 2.55 Å, 4 Ir at 3.03 Å and 4 La at 3.42 Å", "Ge1 and Ge2": "4 Ir at 2.50 Å, 4 Ge at 3.03 Å and 4 La at 3.27 Å", "Ge3": "3 Ir (1 at 2.45 and 2 at 2.55 Å), 2 Pt at 2.55 Å and 4 La at 3.29 Å"}, "shortest_distances_of_other_pairs_Å": {"Ir–Ir": 3.98}, "lowest_mixture_of_other_formulas": [{"formula": "LaIr2Ge2", "space_group": "P4/nmm", "share_of_atoms": 0.5, "formation_energy_eV_per_atom": -0.869, "structure_is_from": "the Materials Project"}, {"formula": "LaIrPtGe2", "space_group": "P4/nmm", "share_of_atoms": 0.5, "formation_energy_eV_per_atom": -0.982, "structure_is_from": "OQMD"}], "energy_above_that_mixture_meV_per_atom": 42}, "structure": {"cell": {"a": 4.29, "c": 10.252}, "sites": [["La", "2g", 0, 0.5, 0.2597], ["Ir", "1a", 0, 0, 0], ["Ir", "2g", 0, 0.5, 0.6258], ["Pt", "1b", 0.5, 0.5, 0], ["Ge", "1c", 0.5, 0.5, 0.5], ["Ge", "1d", 0, 0, 0.5], ["Ge", "2g", 0, 0.5, 0.8648]], "relaxed_in": "r²SCAN", "before_relaxation": {"source": "a calculated one from the Alexandria database", "space_group": "P-4m2", "cell": {"a": 4.316, "c": 10.317}, "sites": [["La", "2g", 0, 0.5, 0.2602], ["Ir", "1a", 0, 0, 0], ["Ir", "2g", 0, 0.5, 0.6261], ["Pt", "1b", 0.5, 0.5, 0], ["Ge", "1c", 0.5, 0.5, 0.5], ["Ge", "1d", 0, 0, 0.5], ["Ge", "2g", 0, 0.5, 0.8646]]}}, "notes_on_the_results": {"notes": ["No lower state came from starting with parallel or opposed spins."]}, "run_times": {"relaxation_and_ground_state": ["The learned potential PET-MAD, first guess at the structure, which DFT may not use (10 atoms): 11 s on 4 vCPUs (Intel Xeon).", "Our DFT code, r²SCAN single point, 9 runs (10 atoms): from 11 s (192 k-points, light settings) to 27 s (486 k-points) on 4 vCPUs (AMD EPYC), summing to 2.7 min.", "Our DFT code, r²SCAN single point, 3 runs (20 atoms, spin-polarised, light settings): from 18 s (100 k-points) to 32 s (128 k-points) on 16 vCPUs (AMD EPYC), summing to 72 s.", "Our DFT code, r²SCAN relaxation (10 atoms, 196 k-points, 5 steps): 31 s on 4 vCPUs (AMD EPYC).", "Our DFT code, r²SCAN single point with band energies (10 atoms, 256 k-points, bands at 126 k-points): 15 s on 16 vCPUs (AMD EPYC).", "Our DFT code, r²SCAN single point with density of states (10 atoms, 147 k-points, 1,176-point k-mesh for the density of states): 32 s on 4 vCPUs (AMD EPYC).", "Our DFT code, r²SCAN+SOC single point with density of states (10 atoms, 147 k-points, 1,176-point k-mesh for the density of states): 42 s on 16 vCPUs (AMD EPYC).", "Together these used 50 vCPU-minutes."]}}